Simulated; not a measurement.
{"formula": "BaLaAg10", "space_group": "Pmmm", "property": "plasma frequency and Fermi velocity", "method": {"name": "r²SCAN", "program": "The DFT code and BoltzTraP2 26.3.1", "known_error": "In our tests on 28 metals, its plasma frequencies missed the measured ones by 13% in the median and were mostly too high, most of all in the magnets Fe and FeSn, at 1.7 and 2.6 times the measured."}, "notes": ["BoltzTraP2 interpolated the bands from 6450 irreducible k-points. The sums over the Fermi surface are at 300 K, without spin–orbit coupling. The plasma frequency is Drude's, unscreened. All electrons are taken to have one mean free path λ, which isn't calculated. Correlations that make electrons heavier are left out."], "structure": {"cell": {"a": 4.611, "b": 5.755, "c": 9.932}, "sites": [["Ba", "1a", 0, 0, 0], ["La", "1g", 0, 0.5, 0.5], ["Ag", "1d", 0.5, 0, 0.5], ["Ag", "1f", 0.5, 0.5, 0], ["Ag", "2q", 0, 0, 0.3392], ["Ag", "2r", 0, 0.5, 0.1735], ["Ag", "4v", 0.5, 0.2562, 0.259]], "relaxed_in": "r²SCAN", "starting_structure": "a calculated one from the Alexandria database"}, "values": {"plasma_frequency_eV": 4.21, "rms_fermi_velocity_1e5_m_per_s": 5.6, "resistivity_times_mean_free_path_1e-16_ohm_m2": 17.6, "lowest_plasma_frequency_eV": 3.01, "highest_plasma_frequency_eV": 5.87, "resistivity_times_mean_free_path_along_best_axis_1e-16_ohm_m2": 10.2, "resistivity_times_mean_free_path_along_worst_axis_1e-16_ohm_m2": 27.6}, "ground_state": {"method": "r²SCAN", "program": "dft", "energy_above_hull_meV_per_atom": 21, "magnetic_order": "none"}, "notes_on_the_results": {"notes": ["The plasma frequency is 5.87 eV along a, 3.08 along b and 3.01 along c, with a root mean square of 4.21. On their own k-mesh, these sums have 0.47 states per eV and atom at the Fermi level.", "The resistivity times λ is 10.2 × 10⁻¹⁶ Ω m² along a, 27.2 along b and 27.6 along c, with a harmonic mean of 17.6."]}, "run_times": {"this_property": ["r²SCAN single point with band energies, 24 runs (12 atoms, 180 k-points): from 9 s (bands at 60 k-points) to 42 s (bands at 448 k-points) on 16 vCPUs, summing to 9.5 min.", "BoltzTraP2, band interpolation and Boltzmann transport, 5 runs (12 atoms, 8 bands): from 3 s (60 irreducible k-points) to 35 s (2,338 irreducible k-points) on 4 vCPUs (AMD EPYC), summing to 56 s.", "BoltzTraP2, band interpolation and Boltzmann transport (12 atoms, 8 bands, 6,450 irreducible k-points): 3.1 min on 32 vCPUs (AMD EPYC).", "Together these used 4.3 vCPU-hours."]}}